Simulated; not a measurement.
{"formula": "PdSe", "space_group": "P4_2/mbc", "property": "point defect", "of": {"defect": "interstitial Se"}, "method": {"name": "HSE06 supercell at one k-point, with the atoms held where r²SCAN left them after a search in PBEsol, and corrected for its size", "program": "VASP 6.6.1, with our DFT code for the band gap and the permittivities, and pydefect 0.10.1 for the correction", "known_error": "This sort of defect wasn't checked systematically, but donors' levels deeper than 0.1 eV were 0.3 eV from measured ones on average, and anion vacancies' 0.5 eV."}, "notes": ["Charges from +4 to −2 were calculated, in a supercell of 96 atoms whose images lie 13.7 Å apart. There, at one mean-value k-point, away from Γ, VASP relaxed 27 defect structures with PBEsol, and then, with r²SCAN, the best at each charge that the defect held. A relaxation stops, often at its first step in the second functional, once it is predicted to gain under 4 meV more in the first or 8 meV in the second, and that gain is counted. One that runs out of steps may have up to 50 meV left. The size correction (after Kumagai and Oba) uses a static permittivity of 20 to 21 by axis, from our DFT code's perturbation theory with r²SCAN. That functional gives this crystal a direct gap of only 0.50 eV, so the permittivity is a rough one, from a coarse k-mesh that avoids the points of high symmetry."], "caution": "Some of these results are doubtful; see the notes after them.", "structure": {"cell": {"a": 11.688, "c": 7.057}, "sites": [["Pd", "8g", 0.1128, 0.6128, 0.25], ["Pd", "8h", 0.0448, 0.1303, 0], ["Pd", "8h", 0.2314, 0.3578, 0], ["Se", "8g", 0.4036, 0.9036, 0.25], ["Se", "16i", 0.1103, 0.823, 0.2245]], "relaxed_in": "r²SCAN", "starting_structure": "a measured one from the Crystallography Open Database"}, "values": {"host_band_gap_eV": 0.92, "stable_charges": null, "transition_levels": [{"charges": "+3/+1", "above_valence_band_eV": null, "below_conduction_band_eV": null}, {"charges": "+1/0", "above_valence_band_eV": null, "below_conduction_band_eV": null}]}, "ground_state": {"method": "r²SCAN", "program": "our DFT code", "energy_above_hull_meV_per_atom": 0, "magnetic_order": "none"}, "notes_on_the_results": {"notes": ["VASP then ran HSE06 on five of the defect's structures and on the perfect cell, with the atoms held. Those are the states that were stable in r²SCAN or might become so, and the hybrid hasn't tested any other charge. The valence-band top is the perfect cell's highest level, moved by r²SCAN's step from its k-point to the true top, and the gap of 0.9 eV is HSE06's by our DFT code.", "A carrier is widely spread in the hybrid. In so small a cell its exchange with itself and the size correction then make its level too deep, so that isn't settled.", "As the Fermi level rises through the gap, the defect's charge seems to go from +3 to +1, then 0. (+3/+1) isn't settled, and came out 0.21 eV above the valence-band top and 0.71 eV below the conduction-band bottom. It takes more than one electron at once (negative U), and there the charge +2 lies 0.32 eV higher. (+1/0) isn't settled, and came out 0.80 eV above the valence-band top and 0.12 eV below the conduction-band bottom. No negative state was found to be stable in the gap.", "Counting from the valence-band top, the study from r²SCAN's energies, in the same gap, has (+4/+3) at 0.10 eV; (+3/+2) at 0.36 eV; (+2/+1) at 0.65 eV; (+1/0) at 0.90 eV.", "At a charge of 0, it has 1 Pd at 2.46 Å and 3 Se at 2.46 to 3.00 Å, and one Pd atom has moved 2.2 Å away from it. At a charge of +1, with one unpaired electron and 39% of the atoms' spin on one Pd, it has 2 Se at 2.46 Å and 1 Pd at 2.48 Å, and one Pd atom has moved 2.1 Å away from it. At a charge of +3, with one unpaired electron and 45% of the atoms' spin on one Pd and one Se, it has 1 Pd at 2.35 Å and 2 Se at 2.45 to 2.49 Å, and one Pd atom has moved 1.8 Å away from it.", "At a charge of 0 a carrier has a wide orbital, which in so small a cell gains up to 0.07 eV too much by exchange with itself, so it may be bound that much less.", "This method has missed carriers that trap themselves on low-spin Co in its oxides, so it may miss one on Pd here, and a level near a band edge may in truth be deeper. That near the valence-band top, and at so high a charge, (+3/+1) may not lie in the gap at all, given the error of the correction for the cell's size.", "Each charge's spin was chosen at a k-point that splits degenerate levels, and in PBEsol unless another came close there, so a higher one may be the true one. Only its likeliest places were calculated, so a lower one may have been missed. At a charge of 0 and +1 it has pushed one Pd so far that it may have taken that atom's site, and left that atom as the interstitial. The two may then cost less apart. Only the nearest neighbours are listed, so longer bonds may be left out.", "In r²SCAN another spin lay about as low at a charge of +2. The hybrid wasn't run with that spin, so such a charge may be more stable than it seems here.", "Another form of this crystal is 1 meV per atom lower, so this one may be unstable to a distortion that this supercell can't hold.", "The remaining notes are on the crystal's structure and ground state.", "In r²SCAN, a gap as narrow as this crystal's is often half the real one, or less."]}, "run_times": {"this_property": ["Our DFT code, r²SCAN single point (48 atoms, 12 k-points): 3.4 min on 4 vCPUs (AMD EPYC 7R43).", "Our DFT code, HSE06 single point with band energies (48 atoms, 4 k-points, bands at 6 k-points): 9.0 min on 32 vCPUs (AMD EPYC).", "Our DFT code, HSE06 single point (48 atoms, 4 k-points): 3.1 min on 32 vCPUs (AMD EPYC).", "Our DFT code, r²SCAN single point with band energies (48 atoms, 36 k-points, bands at 4 k-points): 2.7 min on 4 vCPUs (Intel Xeon Platinum 8259CL).", "Our DFT code, r²SCAN DFPT permittivity and Born charges with their ground state (48 atoms, 8 k-points): 33 min on 16 vCPUs (AMD EPYC).", "Our DFT code, r²SCAN DFPT Γ-point phonons with their ground state (48 atoms, 8 k-points): 13 min on one H100 GPU.", "pydefect, finite-size charge corrections, 30 runs: 2 to 3 s each on 4 vCPUs (AMD EPYC), summing to 64 s.", "Its runs, timed or not, include those on the perfect crystal, and the semilocal search for the defect's structures."]}}